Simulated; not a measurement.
{"formula": "Zr2CuGe", "space_group": "P2_1/m", "property": "relaxed structure and formation energy", "method": {"name": "r²SCAN", "program": "dft", "known_error": "On alloys and other crystals with few anions or none in our tests, it missed measured formation enthalpies by 0.05 eV per atom and volumes by 1.5% on average. Its competing phases and elements may have used any of our builds. Put on one zero, their energies agreed within 0.13 meV per atom in nine of ten, but about one magnetic run in fifty ended in another state."}, "notes": ["A learned potential took the relaxation's first steps, and DFT finished it. No distortion of lower symmetry was looked for, except any that an order of spins or orbitals brings, so the crystal may be unstable against one.", "The hull is built from a list of measured and predicted phases of these elements, in the same method. Most of those were relaxed by a learned potential and then loosely by DFT, which in a few left the potential's cell as it was.", "In our tests the cohesive energies of 22 transition metals missed by 0.4 eV per atom on average, and a compound carries its elements' errors in proportion.", "The states at the Fermi level are averaged over about 0.1 eV.", "A label such as Zr1 counts that element's sites, in the structure's order.", "The formation energy is relative to ω-Zr (lower in r²SCAN than its usual form), fcc Cu and diamond Ge.", "Our list of phases has no other structure of this formula, so none was compared."], "caution": "Some of these results are doubtful; see the notes after them.", "structure": {"cell": {"a": 5.42, "b": 3.792, "c": 7.605, "beta": 110.37}, "sites": [["Zr", "2e", 0.2091, 0.25, 0.4213], ["Zr", "2e", 0.2074, 0.25, 0.9331], ["Cu", "2e", 0.6486, 0.25, 0.7888], ["Ge", "2e", 0.6544, 0.25, 0.2899]], "relaxed_in": "r²SCAN", "before_relaxation": {"source": "a calculated one from the Alexandria database", "space_group": "P2_1/m", "cell": {"a": 5.463, "b": 3.849, "c": 7.511, "beta": 109.81}, "sites": [["Zr", "2e", 0.2036, 0.25, 0.4188], ["Zr", "2e", 0.2037, 0.25, 0.9336], ["Cu", "2e", 0.645, 0.25, 0.7877], ["Ge", "2e", 0.6555, 0.25, 0.2906]]}}, "values": {"formation_energy_eV_per_atom": -0.583, "energy_above_hull_meV_per_atom": 60, "cohesive_energy_eV_per_atom": 5.37, "band_gap_eV": 0.0, "states_at_fermi_level_per_eV_per_atom": 0.75, "unenhanced_sommerfeld_coefficient_mJ_per_K2_per_mol_of_atoms": 1.76, "density_g_per_cm3": 7.22, "volume_Å3_per_atom": 18.32, "magnetic_order": "ferromagnetic", "kind_of_order_is_decided_in_this_method": false, "net_moment_μB_per_formula_unit": 0.36, "dimensions_of_bonding": 3, "is_polar": false, "nearest_neighbours_Å": {"Cu–Ge": 2.44, "Zr–Cu": 2.74}, "neighbours": {"Zr1": "3 Cu (2 at 2.76 and 1 at 2.97 Å), 4 Ge (2 at 2.80, 1 at 2.82 and 1 at 2.92 Å) and 10 Zr at 3.42 to 3.90 Å", "Zr2": "4 Cu (2 at 2.74, 1 at 2.84 and 1 at 2.96 Å), 3 Ge (2 at 2.81 and 1 at 2.94 Å) and 10 Zr at 3.36 to 3.90 Å", "Cu": "2 Ge at 2.44 Å (102° apart) and 7 Zr at 2.74 to 2.97 Å", "Ge": "2 Cu at 2.44 Å (102° apart) and 7 Zr at 2.80 to 2.94 Å"}, "shortest_distances_of_other_pairs_Å": {"Cu–Cu": 3.79, "Ge–Ge": 3.79}, "lowest_mixture_of_other_formulas": [{"formula": "Zr5Ge3", "space_group": "P6_3/mcm", "share_of_atoms": 0.549, "formation_energy_eV_per_atom": -0.874, "structure_is_from": "the Materials Project"}, {"formula": "Zr14Cu51", "space_group": "P-6", "share_of_atoms": 0.319, "formation_energy_eV_per_atom": -0.176, "structure_is_from": "the Materials Project"}, {"formula": "Zr2Ge", "space_group": "I4/mcm", "share_of_atoms": 0.132, "formation_energy_eV_per_atom": -0.806, "structure_is_by_analogy": true}], "energy_above_that_mixture_meV_per_atom": 60}, "notes_on_the_results": {"notes": ["The magnetic order is undecided, since the lowest states are too close to rank with confidence. DFT often gives a metal weak moments that the real one lacks, so this one's may not be real."]}, "run_times": {"relaxation_and_ground_state": ["The learned potential PET-MAD, first guess at the structure, which DFT may not use (8 atoms): 12 s on 4 vCPUs (AMD EPYC).", "r²SCAN single point, 7 runs (8 atoms): from 11 s (240 k-points, light settings) to 40 s (240 k-points, spin-polarised, light settings) on 4 vCPUs (AMD EPYC), summing to 2.6 min.", "r²SCAN single point, 4 runs: from 10 s (8 atoms, 630 k-points) to 25 s (8 atoms, 630 k-points, spin-polarised) on 16 vCPUs (AMD EPYC), summing to 70 s.", "r²SCAN relaxation, 2 runs (8 atoms): 13 s (270 k-points, 7 steps) and 51 s (630 k-points, spin-polarised, 4 steps) on 16 vCPUs (AMD EPYC).", "r²SCAN single point with band energies (8 atoms, 630 k-points, bands at 420 k-points, spin-polarised): 40 s on 16 vCPUs (AMD EPYC).", "Together these used 58 vCPU-minutes."]}}